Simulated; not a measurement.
{"what": "Modifying a surface, as before an etch: S replaced by O, on a monolayer of WS₂", "coverage": "8 exchanges in the cell, which is 5.7 per nm², or 1/2 for each (1×1) cell of the unreconstructed face", "series": "The coverage changes, through 1, 4, 8, 12 and 16 in the cell.", "method": "Plane-wave PAW DFT in our DFT code, with a smooth cutoff centred on 570 eV, a Γ-centred 3×3 mesh, a dipole correction, and Gaussian smearing of 0.02 eV, extrapolated to zero. Slabs and gases were relaxed in r²SCAN+rVV10. RPBE, rev-vdW-DF2 and HSE06 are single points on the r²SCAN+rVV10 structures and lattice, and of those only rev-vdW-DF2 has dispersion. The cell keeps the untreated lattice, so a modified layer can be strained. Energies have no zero-point, thermal or spin–orbit terms, and none is a barrier. Each slab's energy had a search for lower electronic states, spin-polarised ones included (a lighter one in HSE06). Each gas is the lowest of a few shapes, in each functional's own lowest spin, which needn't be the measured ground state.", "starting_surface": "W₁₆S₃₂, over 139.3 Å². The sheet has the bulk crystal's lattice, and its lowest plane of atoms is held.", "search": "Basin hopping with short anneals, on the learned potential PET-MAD-S (1.6), which has no spin, tried 9,323 structures, with the added atoms on the surface, in its bonds and beneath it. The lowest structures on like materials and at a lower coverage (repeated at other sites) were also tried here, first on a learned potential. The surface's own atoms could move, but none was added or lost beyond the exchange, which fixes only the net composition. A structure didn't count if a molecule had come off, if two like added atoms had bonded, if one lay among the held atoms, or if it stood over 6 Å above the starting top. DFT calculated 16 of them and relaxed 15, with PET-MAD-S choosing the optimiser's steps. The lowest in this cell needn't be the real surface's form, nor one that it can reach.", "known_errors": "This surface's values haven't been checked against measurements. On elemental metals, r²SCAN+rVV10 overbound 14 measured adatoms by a mean 12% of their bonds (0.41 eV), and RPBE erred by 5%. Against nine measured enthalpies of reactions among main-group gases, the bare electronic energies were off by a mean 2% (0.16 eV) in r²SCAN+rVV10, 8% in RPBE, 5% in rev-vdW-DF2 and 2% in HSE06. Against four of tungsten's fluorides, which also lack spin–orbit coupling, r²SCAN+rVV10 overbound by a mean 7% (0.9 eV). Removal energies haven't been checked against measurements, and aren't etch rates. They can jump by several eV between coverages, with how well the hole heals. Of about 1,600 whose remaining atoms another calculation also reached, a fifth were over 10% lower with the rest in its lowest known form. RPBE's removal energies can be far below the others'. In one test each on Si, TiN and HfO₂, relaxing the slabs in RPBE at its own volume raised them by 1, 5 and 19% (up to 0.65 eV), which closed under a fifth of that difference. A second search, twice as hard and from another seed, ended over 0.05 eV a cell above or below the first in 3 of 78 plain overlayers, and in 33 of 76 rebuilt layers. Those 33 differed by a median 3% of the mean reaction energy (0.04 eV), and four by over 10%. On the same structures and one k-point, VASP differed from our DFT code by a mean 0.7% in both 173 reaction energies (0.01 eV) and 100 removal energies (0.03 eV).", "lowest_structure_in_r²SCAN+rVV10": "The added atoms lie on the surface, and break none of its back bonds.", "reaction_energies_eV (negative is downhill)": [{"reaction": "S(surface) + H₂O(g) → O(surface) + H₂S(g)", "mean_from_the_starting_surface": {"r²SCAN+rVV10": 1.11, "RPBE": 0.88, "rev-vdW-DF2": 1.08, "HSE06": 1.33}, "methods_on_its_sign": "they agree", "mean_from_4_to_8_in_the_cell": {"r²SCAN+rVV10": 1.2, "RPBE": 0.96, "rev-vdW-DF2": 1.15, "HSE06": 1.42}}, {"reaction": "S(surface) + 1/2 O₂(g) → O(surface) + 1/2 S₂(g)", "mean_from_the_starting_surface": {"r²SCAN+rVV10": -0.56, "RPBE": -0.71, "rev-vdW-DF2": -0.58, "HSE06": -0.34}, "methods_on_its_sign": "they agree"}], "taking_off_an_atom": {"about": "The energy to take one atom of the surface into the gas, alone or with ligands from within 5 Å. PET-MAD-S ranked up to 12 unlike atoms that have enough within that reach, mostly with only their own and the nearest others, and DFT relaxed what the easiest of those left behind. That had no further search, so each value is an upper bound on its reaction's energy in this cell. A lone atom was taken from a modified site. Bonds and moves are net changes, since a like atom can drop into the hole. Only these products were tried.", "from_this_surface": [{"leaves_as": "WO₃(g)", "its_unpaired_electrons_in_r²SCAN+rVV10": 0, "energy_eV": {"r²SCAN+rVV10": 13.62, "RPBE": 10.71, "rev-vdW-DF2": 12.74, "HSE06": 13.09}, "methods_on_the_sign": "they agree", "bonds_cut": {"W–S": 4, "W–O": 7}, "its_ligands": "It had 2 of its 3 ligands, and took 1 from other atoms.", "atoms_tried": 2, "largest_move_of_the_rest_Å": 0.15, "doubts": ["Some of these results are doubtful; see the notes after them."], "notes_on_the_results": {"doubts": ["It has little or no gap in r²SCAN+rVV10, and the mesh was chosen for a slab with one.", "In HSE06 the program warned of: unconfirmed state."]}}, {"leaves_as": "SO₂(g)", "its_unpaired_electrons_in_r²SCAN+rVV10": 0, "energy_eV": {"r²SCAN+rVV10": 10.12, "RPBE": 8.06, "rev-vdW-DF2": 9.57, "HSE06": 9.39}, "methods_on_the_sign": "they agree", "bonds_cut": {"W–O": 6, "W–S": 3}, "its_ligands": "It had none of its 2 ligands, and took 2 from other atoms.", "atoms_tried": 1, "largest_move_of_the_rest_Å": 0.13}], "from_the_starting_surface": [{"leaves_as": "S(g)", "its_unpaired_electrons_in_r²SCAN+rVV10": 2, "energy_eV": {"r²SCAN+rVV10": 6.28, "RPBE": 5.3, "rev-vdW-DF2": 6.19, "HSE06": 6.06}, "methods_on_the_sign": "they agree", "bonds_cut": {"W–S": 3}, "atoms_tried": 1, "largest_move_of_the_rest_Å": 0.06}]}, "the_modified_layer": {"about": "All in r²SCAN+rVV10, as means over each group. For the surface's own atoms, two numbers are the values before and after the modification. Bonds are judged by distance. A back bond joins two of the starting surface's atoms, other than H and terminal groups, and counts as broken once it's 25% longer or another atom has gone into it. ICOHP (more negative for a stronger covalent bond, and not a bond energy) and the bond order ICOBI come from our DFT code's own, still provisional projection, and compare only between bonds of the same elements. Bader's charges are left out where their basins are in doubt. Löwdin's depend on the projection, and show only trends.", "added_atoms": [{"atoms": "8 O, bonded to 3 W", "height_over_those_Å": 1.1, "Bader_charge_e": -1.11, "Löwdin_charge_e": -0.64, "O–W": {"length_Å": 2.105, "ICOHP_eV": -3.95, "ICOBI": 0.55}}], "lowest_and_highest_added_atom_over_the_starting_top_Å": [-0.47, -0.46], "mean_distance_to_the_nearest_like_added_atom_Å": {"O": 3.14}, "the_surface's_atoms": [{"atoms": "8 W, bonded to 1 O of the added atoms", "rise_Å": 0.02, "Bader_charge_e": [1.46, 1.57], "change_of_Löwdin_charge_e": 0.17, "back_bonds_an_atom": {"before": 6.0, "kept": 5.0, "lost_in_the_exchange": 1.0}, "kept_back_bonds": {"to": "S", "length_Å": [2.407, 2.429], "ICOHP_eV": [-3.75, -3.67], "ICOBI": [0.654, 0.657]}}, {"atoms": "8 W, bonded to 2 O of the added atoms", "rise_Å": 0.0, "Bader_charge_e": [1.46, 1.73], "change_of_Löwdin_charge_e": 0.32, "back_bonds_an_atom": {"before": 6.0, "kept": 4.0, "lost_in_the_exchange": 2.0}, "kept_back_bonds": {"to": "S", "length_Å": [2.407, 2.412], "ICOHP_eV": [-3.75, -3.81], "ICOBI": [0.654, 0.682]}}], "broken_back_bonds_in_the_cell": 0}, "levels_eV": {"about": "The edges are the highest filled and lowest empty levels on the mesh, from the vacuum over the top face.", "edges": {"r²SCAN+rVV10": {"before": {"whole_slab": [-5.95, -3.98]}, "after": {"whole_slab": [-5.85, -4.76]}}, "HSE06": {"before": {"whole_slab": [-6.12, -3.79]}, "after": {"whole_slab": [-6.11, -4.63]}}}, "rise_of_the_vacuum_level_over_the_held_atoms'_potential": {"r²SCAN+rVV10": 0.58, "RPBE": 0.55, "rev-vdW-DF2": 0.56, "HSE06": 0.64}}, "other_structures": {"others_that_r²SCAN+rVV10_relaxed_to_within_0.01_to_0.2_eV_a_cell": 8}, "structure": {"about": "Relaxed in r²SCAN+rVV10, in Cartesian Å, and without its 0 deepest atoms.", "cell": [[12.682, 0.0, 0.0], [-6.341, 10.983, 0.0], [0.0, 0.0, 23.0]], "added": ["O 7.92 6.38 4.67", "O 9.53 3.69 4.67", "O 4.77 6.43 4.67", "O 3.16 9.13 4.67", "O 0.02 9.18 4.67", "O -0.01 3.64 4.67", "O 4.74 0.89 4.67", "O 1.60 0.94 4.67"], "others": ["S 7.90 0.87 5.15", "S 6.37 3.71 5.15", "S -1.61 6.37 5.15", "S 1.61 6.45 5.15", "S 6.32 9.11 5.15", "S -3.14 9.20 5.15", "S 11.13 0.96 5.15", "S 3.15 3.62 5.15", "W -3.21 7.30 3.59", "W 0.00 7.38 3.59", "W 9.51 1.88 3.59", "W 6.30 1.81 3.59", "W 4.76 4.63 3.59", "W 4.71 10.04 3.58", "W 1.54 4.55 3.58", "W -4.75 10.12 3.58", "W 7.97 4.61 3.57", "W 3.22 7.35 3.57", "W 1.59 10.02 3.57", "W 6.34 7.27 3.57", "W -1.58 4.52 3.57", "W -1.54 10.10 3.57", "W 0.05 1.86 3.57", "W 3.17 1.78 3.57", "S 7.93 0.92 2.01", "S 7.93 6.41 2.01", "S 9.51 3.66 2.01", "S 6.34 3.66 2.01", "S 4.76 6.41 2.01", "S -1.58 6.41 2.01", "S 3.17 9.15 2.01", "S 0.00 9.15 2.01", "S 1.59 6.41 2.01", "S -3.17 9.15 2.01", "S 11.10 0.92 2.01", "S 6.34 9.15 2.01", "S 0.00 3.66 2.01", "S 3.17 3.66 2.01", "S 4.76 0.92 2.01", "S 1.59 0.92 2.00"]}, "run_times": ["r²SCAN+rVV10 relaxation of the starting surface in our DFT code, with other functionals' single points (48 atoms): 1,010 s on 16 vCPUs (AMD EPYC 9755).", "r²SCAN+rVV10 relaxations of a gas in our DFT code, with other functionals' single points, 7 runs (1 to 4 atoms): 143 to 800 s each on 8 vCPUs (AMD EPYC, Intel Xeon).", "r²SCAN+rVV10 relaxations with the treatment undone, in our DFT code (48 atoms): 180 s on 16 vCPUs (AMD EPYC 9755).", "r²SCAN+rVV10 relaxations of the surfaces that products leave behind, in our DFT code, with other functionals' single points, 2 runs (44 to 47 atoms): 1,300 to 9,071 s each on 16 vCPUs (AMD EPYC 9755, Intel Xeon 6975P-C).", "HSE06 single points in our DFT code, from r²SCAN+rVV10's states, 2 runs (44 to 47 atoms): 56 to 160 s each on one H100.", "basin hopping on the learned potential PET-MAD-S (1.6), 2 runs (48 atoms): 2,698 to 3,104 s each on 16 vCPUs (AMD EPYC 9755).", "r²SCAN+rVV10 relaxations of a coverage's candidates in our DFT code, with other functionals' single points (48 atoms): 6,866 s on 16 vCPUs (AMD EPYC 9755).", "relaxations with a learned potential, and not DFT, 2 runs (48 atoms): 1 s each on one shared H100."]}